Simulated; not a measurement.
{"formula": "Zn3In2Se6", "space_group": "R3", "property": "point defect", "of": {"defect": "Sn on In's site", "site": ["In", "3a", 0, 0, 0.4964]}, "method": {"name": "HSE06 supercell at one k-point, with the atoms held where r²SCAN+rVV10 left them after a search in PBEsol, and corrected for its size", "program": "VASP 6.6.1, with our DFT code for the band gap and the permittivities, and pydefect 0.10.1 for the correction"}, "notes": ["Charges from +1 to −1 were calculated, in a supercell of 55 atoms whose images lie 10.4 Å apart. There, at one mean-value k-point, away from Γ, VASP relaxed twelve defect structures with PBEsol, and then, with r²SCAN+rVV10, the best at each charge that the defect held. A relaxation stops, often at its first step in the second functional, once it is predicted to gain under 4 meV more in the first or 8 meV in the second, and that gain is counted. One that runs out of steps may have up to 50 meV left. The size correction (after Kumagai and Oba) uses a static permittivity of 9.7 to 11.1 by axis. Of two sites it is on the one that is lowest at a charge of +1, by 0.04 eV in PBEsol. Its other charges were started only there, and on another site its levels may differ.", "Only the nearest neighbours are listed, so longer bonds may be left out.", "The remaining notes are on the crystal's structure and ground state.", "The gap in r²SCAN+rVV10 is typically 20 to 30% too narrow, by our tests."], "caution": "Some of these results are doubtful; see the notes after them.", "values": {"host_band_gap_eV": 1.88, "stable_charges": null, "transition_levels": [{"charges": "+1/0", "above_valence_band_eV": null, "below_conduction_band_eV": null}, {"charges": "0/-1", "above_valence_band_eV": null, "below_conduction_band_eV": null}]}, "structure": {"cell": {"a": 6.956, "c": 19.848}, "sites": [["Zn", "9b", 0.0016, 0.3139, 0], ["In", "3a", 0, 0, 0.1632], ["In", "3a", 0, 0, 0.4964], ["Se", "3a", 0, 0, 0.2957], ["Se", "3a", 0, 0, 0.6279], ["Se", "3a", 0, 0, 0.9503], ["Se", "9b", 0.0363, 0.3699, 0.456]], "relaxed_in": "r²SCAN+rVV10", "starting_structure": "a calculated one, made by putting other elements into a structure from the Materials Project or the Crystallography Open Database and relaxing it with the learned potential PET-OMat"}, "ground_state": {"method": "r²SCAN+rVV10", "program": "our DFT code", "energy_above_hull_meV_per_atom": 19, "magnetic_order": "none"}, "notes_on_the_results": {"notes": ["VASP then ran HSE06 on four of the defect's structures and on the perfect cell, with the atoms held. Those are the states that were stable in r²SCAN or might become so, and the hybrid hasn't tested any other charge. The valence-band top is the perfect cell's highest level, moved by r²SCAN's step from its k-point to the true top, and the gap of 1.9 eV is HSE06's by our DFT code.", "As the Fermi level rises through the gap, the defect's charge seems to go from +1 to 0, then −1. (+1/0) isn't settled: at a charge of 0, the study in r²SCAN, with self-interaction taken out, traps its electron, and the hybrid binds it less than that study does, and by under 0.6 eV if at all, on a structure from that study. Whatever that state's energy, the charges +1 and −1 cross 1.74 eV above the valence-band top and 0.14 eV below the conduction-band bottom, so the donor level is at least that deep. (0/−1) isn't settled: at a charge of 0, the study in r²SCAN, with self-interaction taken out, traps its electron, and the hybrid binds it less than that study does, and by under 0.6 eV if at all, on a structure from that study. The charge of −1 may not be stable at all, since the state at a charge of 0 may lie lower.", "Counting from the valence-band top, the study from r²SCAN+rVV10's energies, in the same gap, has (+1/0) at 1.39 eV. That study's energy at a charge of 0 isn't plain r²SCAN's, whose self-interaction tends to spread a carrier. The trapped electron's energy is taken from its orbital, as calculated in the same structure without that carrier. Not all of that study's levels are settled.", "At a charge of +1, it has 4 Se at 2.54 to 2.57 Å, where In had 4 Se at 2.58 to 2.61 Å. At a charge of −1, it has 4 Se at 2.82 to 2.89 Å, where In had 4 Se at 2.58 to 2.61 Å.", "With self-interaction taken out, the study in r²SCAN traps an electron 0.50 eV from the conduction-band bottom, at a charge of 0. Methods can differ by half an eV or more on such a carrier, even on one structure.", "These further numbers aren't settled. A state at a charge of 0 isn't counted, since a carrier is bound less than in r²SCAN with its self-interaction taken out. If it is counted, then by HSE06's own states, at +1, 0 and −1, (+1/0) lies 0.22 eV below the conduction-band bottom, and (0/−1) lies 0.07 eV below the conduction-band bottom.", "No starting structure put a second electron into the first one's distortion, so a state with two may lie lower than any here, which would deepen its level or add one."], "on_the_method": {"known_error": "Twenty donors' levels were 0.13 eV from measured ones on average, but the eight deeper than 0.1 eV were 0.3 off and the worst 1.2."}}, "run_times": {"this_property": ["Our DFT code, r²SCAN single point, 2 runs (11 atoms): 11 s (50 k-points) and 24 s (162 k-points) on 4 vCPUs (AMD EPYC).", "Our DFT code, r²SCAN single point with band energies, 4 runs (11 atoms): from 11 s (50 k-points, bands at 3 k-points) to 28 s (81 k-points, bands at 4 k-points) on 4 vCPUs, summing to 77 s.", "Our DFT code, HSE06 single point (11 atoms, 4×4×4 k-mesh): 53 s on 16 vCPUs (AMD EPYC).", "Our DFT code, r²SCAN DFPT Γ-point phonons, permittivity and Born charges with their ground state (11 atoms, 98 k-points, further k-points of its own for the field's response): 72 s on 16 vCPUs (AMD EPYC).", "pydefect, finite-size charge corrections, 19 runs: 2 to 5 s each on 4 vCPUs, summing to 53 s.", "Its runs, timed or not, include those on the perfect crystal, and the semilocal search for the defect's structures."]}}